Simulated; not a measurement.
{"formula": "Cu5F8", "space_group": "C2/m", "property": "magnetic ground state among collinear orders", "method": {"name": "r²SCAN+U (U = 3 eV on Cu)", "program": "dft", "known_error": "It can choose the wrong order, or give one to a crystal that really has none, and on three antiferromagnets of divalent Cu in our tests, r²SCAN with a U made the strongest coupling 1.3 to 1.9 times the measured one. Its competing phases and elements may have used one too. Put on one zero, their energies agreed within 0.13 meV per atom in nine of ten, but about one magnetic run in fifty ended in another state."}, "notes": ["The moments are spins alone, and a site's is that within a sphere whose radius is about 0.4 of its atom's shortest bond.", "A label such as Cu1 counts that element's sites, in the structure's order.", "In our tests on five chlorides and bromides, the gap in r²SCAN with a U was up to 1.5 eV too narrow. We have tested no fluoride, whose gap may be several eV too narrow."], "caution": "Some of these results are doubtful; see the notes after them.", "values": {"magnetic_order": "antiferromagnetic", "kind_of_order_is_decided_in_this_method": false, "net_moment_μB_per_formula_unit": 0.0, "site_moments_μB": {"Cu1": [0.76, -0.76], "Cu2": [0.78, -0.78], "F2": [0.09, -0.09], "F3": [0.05, -0.05]}, "list_of_orders": [{"order": "the ground state's order (spins opposed in none of the Cu2–Cu2 pairs at 2.98 Å, all at 3.02 Å, half of the Cu1–Cu2 pairs at 3.88 Å, none at 4.01 Å and half of the Cu2–Cu2 pairs at 5.73 Å)", "energy_meV_per_magnetic_atom": -0.6}, {"order": "parallel spins", "energy_meV_per_magnetic_atom": 0}, {"order": "spins opposed in none of the Cu2–Cu2 pairs at 2.98 Å, all at 3.02 Å, half of the Cu1–Cu2 pairs at 3.88 Å, all at 4.01 Å and half of the Cu2–Cu2 pairs at 5.73 Å", "energy_meV_per_magnetic_atom": 0.5}, {"order": "spins opposed in all of the Cu2–Cu2 pairs at 2.98 Å, all at 3.02 Å, half of the Cu1–Cu2 pairs at 3.88 Å, half at 4.01 Å and none of the Cu2–Cu2 pairs at 5.73 Å", "energy_meV_per_magnetic_atom": 1.1}]}, "structure": {"cell": {"a": 9.025, "b": 6.008, "c": 7.149, "beta": 126.73}, "sites": [["Cu", "2a", 0, 0, 0], ["Cu", "4h", 0, 0.2516, 0.5], ["Cu", "4i", 0.3464, 0, -0.0264], ["F", "4i", 0.1731, 0, 0.6206], ["F", "4i", 0.3273, 0, 0.3514], ["F", "8j", 0.0431, 0.2183, 0.8441]], "relaxed_in": "r²SCAN+U (U = 3 eV on Cu)", "starting_structure": "a calculated one from the Alexandria database"}, "ground_state": {"method": "r²SCAN+U", "program": "dft", "energy_above_hull_meV_per_atom": 109}, "notes_on_the_results": {"notes": ["By their coarse meshes of k-points, the list's energies can be several meV off.", "The crystal's relaxation moved far from the starting structure.", "Started from a learned potential's guess instead, DFT relaxes the crystal into another form, with space group P-1 and 12.10 Å³ per atom, which is 11 meV per atom lower, and which the energy above the hull doesn't count. That form is antiferromagnetic, with moments of up to 0.79 μB within atomic spheres.", "The lowest calculated mixture of competing phases rests on the fitted energy of Cu, with which that metal's compounds are usually off by 0.1 eV for each of its atoms, and seldom by over 0.3. Alloys and other metal-rich compounds of Cu are left out in r²SCAN+U, and one of them might lower the mixture.", "The magnetic order is undecided, since the lowest states are too close to rank with confidence. One of them has a net moment of 3.0 μB per formula unit, and the values are for another. Spins are parallel out to 2.98 Å, and opposed in all of the Cu2–Cu2 pairs at 3.02 Å and in half of the Cu1–Cu2 pairs at 3.88 Å. The spins form (1 1 −1) layers 1.1 to 2.3 Å apart, three up and three down.", "This is the lowest state found from 19 collinear starts. The list's distances and energies, per magnetic atom, are from rougher runs with fewer k-points, on the structure relaxed from parallel spins. With the full k-points, and relaxed only where that promised a gain, this state lies 0.5 meV per magnetic atom below parallel spins. Relaxing this order promised next to no gain, so its structure is the one to which the parallel start relaxed. The gap depends on the order: in r²SCAN+U and on the same k-points, another state, with a net moment of 3.0 μB per formula unit, has a gap that is 0.13 eV narrower. The list leaves out further states, from +1.1 up. The atoms that count as magnetic here are 3/5 of the Cu.", "The electrons with a U may settle in several states, and this is the lowest that a search found in this cell."]}}